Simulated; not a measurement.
{"formula": "BaAlOsO6", "space_group": "P312", "property": "effective masses", "method": {"name": "r²SCAN without spin–orbit coupling or phonons, as the bare bands' conductivity masses, averaged over each edge's carriers at 300 K", "program": "The DFT code and BoltzTraP2 26.3.1"}, "notes": ["A carrier's mass is the harmonic mean over directions.", "The distance to the next band is the least at one k-point, among the states within 0.1 eV of the edge.", "The masses are averaged over magnetic domains.", "Spin–orbit coupling on its heavy atoms can change the masses markedly.", "The moments are held in their order, which a real crystal may have lost at 300 K. Another order, even of nearly the same energy, can halve or double a heavy mass.", "The remaining notes are on the crystal's structure and ground state.", "With spin–orbit coupling a gap in r²SCAN is usually too narrow, so it needn't be nearer the real one than the gap without.", "The magnetic orders were compared without spin–orbit coupling, which is strong on Os, and can change which is lowest.", "r²SCAN can choose the wrong magnetic order, or give one to a crystal that really has none."], "caution": "Some of these results are doubtful; see the notes after them.", "structure": {"cell": {"a": 5.092, "c": 5.672}, "sites": [["Ba", "1a", 0, 0, 0], ["Al", "1d", "1/3", "2/3", 0.5], ["Os", "1f", "2/3", "1/3", 0.5], ["O", "6l", 0.4049, 0.0021, 0.69]], "relaxed_in": "r²SCAN", "starting_structure": "a calculated one from the Alexandria database"}, "values": {"electron_mass_mₑ": 9.6, "electron_masses_by_direction_mₑ": {"in the ab plane": 12, "along c": 7.1}, "electron_density_of_states_mass_mₑ": 13, "effective_density_of_conduction_states_at_300_K_per_cm3": 1.2e+21, "distance_to_the_next_conduction_band_of_its_spin_eV": 0.03, "hole_mass_mₑ": 4.8, "hole_masses_by_direction_mₑ": {"in the ab plane": 3.9, "along c": 9.0}, "hole_density_of_states_mass_mₑ": 4.2, "effective_density_of_valence_states_at_300_K_per_cm3": 2.1e+20, "distance_to_the_next_valence_band_of_its_spin_eV": 1.45}, "ground_state": {"method": "r²SCAN", "program": "dft", "energy_above_hull_meV_per_atom": 21, "magnetic_order": "antiferromagnetic"}, "notes_on_the_results": {"notes": ["The gap of these bands, 0.65 eV, is well under HSE06's, 1.82, so their edges may be other states than the real ones, or have other shapes.", "The magnetic cell is twice as large as the crystal's primitive cell. That folds the bands, so the next band can be the same one, brought from another wavevector.", "The remaining notes are on the crystal's structure and ground state.", "Without a U, the gap in r²SCAN of a compound with moments on an open d shell can be several times too narrow."], "on_the_method": {"known_error": "We have no test on magnets or on bands as narrow as its electrons' and holes', whose masses depend strongly on the functional, and whose real carriers often hop as small polarons."}}, "run_times": {"this_property": ["r²SCAN single point with band energies, 5 runs (18 atoms, 256 k-points, spin-polarised): from 30 s (bands at 1 k-point) to 67 s (bands at 78 k-points) on 16 vCPUs, summing to 4.3 min.", "BoltzTraP2, band interpolation and Boltzmann transport (18 atoms, 10 bands, 342 irreducible k-points): 4 s on 4 vCPUs (AMD EPYC).", "Together these used 70 vCPU-minutes."]}}